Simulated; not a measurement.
{"formula": "Cs2CuNbSe4", "space_group": "Fddd", "property": "relaxed structure and ground state", "method": {"name": "PBEsol", "program": "dft", "in_general": "The crystal is relaxed with density functional theory in a plane-wave PAW code, using PBEsol, a GGA functional, with spin. DFT starts from a learned potential's guess (PET-MAD or PET-OMat) where that lies near the starting structure, and from the starting structure too where the guess goes far. A few collinear magnetic orders are tried wherever a moment survives, and the relaxation keeps the starting symmetry unless such an order lowers it. All this is at 0 K, for perfectly ordered crystals, without zero-point energy, spin–orbit coupling, a Hubbard U or long-range dispersion forces."}, "structure": {"origin_choice": 2, "cell": {"a": 5.719, "b": 14.459, "c": 25.162}, "sites": [["Cs", "16g", 0.125, 0.125, 0.446], ["Cu", "8a", 0.125, 0.125, 0.125], ["Nb", "8b", 0.125, 0.125, 0.625], ["Se", "32h", 0.1234, 0.2797, 0.9296]], "relaxed_in": "PBEsol", "starting_structure": "a measured one from the Crystallography Open Database", "before_relaxation": {"space_group": "Fddd", "origin_choice": 2, "cell": {"a": 5.804, "b": 14.486, "c": 25.418}, "sites": [["Cs", "16g", 0.125, 0.125, 0.4469], ["Cu", "8a", 0.125, 0.125, 0.125], ["Nb", "8b", 0.125, 0.125, 0.625], ["Se", "32h", 0.1181, 0.2796, 0.9292]]}}, "values": {"volume_Å3_per_atom": 32.51, "density_g_per_cm3": 4.71, "formation_energy_eV_per_atom": -0.967, "band_gap_eV": 1.65, "least_direct_gap_eV": 2.03, "magnetic_order": "none"}, "measured": ["Measured at 293 K: a = 5.804 Å, b = 14.486 Å and c = 25.418 Å (Rumpf et al., European Journal of Solid State and Inorganic Chemistry 34, 1187, 1997; COD 4030903). The relaxed volume is 2.6% smaller. In the measured cell, the relaxed fractional coordinates put every atom within 0.04 Å of its measured place."], "notes_on_the_results": {"notes": ["Relaxed Cs₂CuNbSe₄: space group Fddd, 16 atoms in the primitive cell, 32.51 Å³ per atom, 4.71 g/cm³", "Neighbours: Cs has 8 Se at 3.65 to 3.87 Å. Cu has 4 Se at 2.42 Å and 2 Nb at 2.86 Å [CuSe₄ tetrahedron]. Nb has 4 Se at 2.41 Å and 2 Cu at 2.86 Å [NbSe₄ tetrahedron]. Se has 1 Nb at 2.41 Å, 1 Cu at 2.42 Å (Nb–Se–Cu 73°) and 4 Cs at 3.65 to 3.87 Å.", "Formation energy: −0.967 eV per atom, from bcc Cs (space group Im-3m), fcc Cu (space group Fm-3m), bcc Nb (space group Im-3m) and trigonal Se (space group P3_121).", "Magnetism: no moments survive from a start with parallel spins.", "Band gap (PBEsol): 1.65 eV, indirect, from a point near k = (0.57, 0.08, 0.08) to Γ. The least direct gap is 2.03 eV, at a point near k = (0.47, 0, 0). Here k is in the reciprocal axes of the conventional cell."]}, "run_times": {"this_calculation": ["PBEsol single point, 2 runs (16 atoms): 17 s (20 k-points, spin-polarised) and 19 s (80 k-points) on 4 vCPUs (AMD EPYC).", "PBEsol relaxation (16 atoms, 20 k-points, 6 steps): 21 s on 4 vCPUs (AMD EPYC).", "PBEsol single point with band energies (16 atoms, 20 k-points, bands at 45 k-points): 8 s on 16 vCPUs (AMD EPYC).", "PBEsol single point with band energies, 2 runs (16 atoms, 20 k-points): 17 s (bands at 30 k-points) and 20 s (bands at 27 k-points) on 4 vCPUs (AMD EPYC).", "Together these used 8.4 vCPU-minutes."]}}